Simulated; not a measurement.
{"formula": "Sc3Zr2Fe2", "space_group": "C2/m", "property": "plasma frequency and Fermi velocity", "method": {"name": "r²SCAN", "program": "The DFT code and BoltzTraP2 26.3.1", "known_error": "In our tests on 28 metals, its plasma frequencies missed the measured ones by 13% in the median and were mostly too high, most of all in the magnets Fe and FeSn, at 1.7 and 2.6 times the measured."}, "notes": ["BoltzTraP2 interpolated the bands from 396 irreducible k-points. The sums over the Fermi surface are at 300 K, without spin–orbit coupling. The plasma frequency is Drude's, unscreened. All electrons are taken to have one mean free path λ, which isn't calculated. Correlations that make electrons heavier are left out.", "These are the figures of the magnetic order that is given, and can change much with that order.", "The remaining notes are on the crystal's structure and ground state.", "r²SCAN puts the magnetic metals Cr, Fe and Co too low in energy beside many of their compounds, so one that has been made can seem unstable, most of all where that element is among its competing phases.", "r²SCAN can give a metal moments that are too large, or that the real one lacks, and can choose the wrong order."], "structure": {"cell": {"a": 11.319, "b": 3.461, "c": 7.83, "beta": 113.77}, "sites": [["Sc", "2a", 0, 0, 0], ["Sc", "4i", 0.1195, 0, 0.4374], ["Zr", "4i", 0.3421, 0, 0.1845], ["Fe", "4i", 0.3205, 0, 0.7928]], "relaxed_in": "r²SCAN", "starting_structure": "a calculated one from the Alexandria database"}, "values": {"plasma_frequency_eV": 1.81, "rms_fermi_velocity_1e5_m_per_s": 1.73, "resistivity_times_mean_free_path_1e-16_ohm_m2": 28.8, "lowest_plasma_frequency_eV": 1.49, "highest_plasma_frequency_eV": 2.15, "resistivity_times_mean_free_path_along_best_axis_1e-16_ohm_m2": 21.2, "resistivity_times_mean_free_path_along_worst_axis_1e-16_ohm_m2": 39.4}, "ground_state": {"method": "r²SCAN", "program": "dft", "energy_above_hull_meV_per_atom": 148, "magnetic_order": "antiferromagnetic"}, "notes_on_the_results": {"notes": ["The plasma frequency is 2.15 eV along b, 1.73 at 13° from a and 1.49 at 13° from the normal to the ab plane, with a root mean square of 1.81. On their own k-mesh, these sums have 0.84 states per eV and atom at the Fermi level.", "The resistivity times λ is 21.2 × 10⁻¹⁶ Ω m² along b, 31.7 at 4° from [10−1] and 39.4 at 18° from [101], with a harmonic mean of 28.8."]}, "run_times": {"this_property": ["r²SCAN single point with band energies, 3 runs (7 atoms, 756 k-points, spin-polarised): from 41 s (bands at 144 k-points) to 56 s (bands at 320 k-points) on 16 vCPUs (AMD EPYC), summing to 2.5 min.", "BoltzTraP2, band interpolation and Boltzmann transport, 2 runs (7 atoms, 14 bands): 4 s (144 irreducible k-points) and 4 s (396 irreducible k-points) on 4 vCPUs (AMD EPYC).", "Together these used 40 vCPU-minutes."]}}